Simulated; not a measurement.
{"formula": "MnF2", "space_group": "P4_2/mnm", "property": "the optical frequencies, with the atoms that move in each", "method": {"name": "lattice dynamics at Γ, starting from the crystal as relaxed in r²SCAN+D3", "program": "our DFT code", "run_in": "r²SCAN+D3", "as_run": ["Our DFT code calculated the vibrations at Γ from displacements in r²SCAN+D3, for the relaxed crystal, in its magnetic order."], "in_general": "The harmonic frequencies at the zone centre of the primitive cell are calculated in the ground state's own method and magnetic order, for a metal or an insulator. They leave out the longitudinal shift, anharmonicity and the rest of the zone, so they can't show that a crystal is stable. Against 15 or more crystals' measurements, r²SCAN's and HSE06's highest frequency was typically 2 or 3% off, more if soft. Our DFT code gives the force constants, or VASP the forces on displaced atoms, from which our own scripts take them. The scripts impose the crystal's symmetry and the acoustic sum rule, and find the modes."}, "notes": ["Our DFT code calculated the vibrations at Γ from displacements in r²SCAN+D3, for the relaxed crystal, in its magnetic order."], "caution": "Some of these results are doubtful; see the notes after them.", "values": {"lowest_optical_vibration_at_Γ_in_cm⁻¹": 41, "highest_vibration_at_Γ_without_the_longitudinal_shift_in_cm⁻¹": 483}, "structure": {"cell": {"a": 4.851, "c": 3.287}, "sites": [["Mn", "2a", 0, 0, 0], ["F", "4f", 0.3037, 0.3037, 0]], "relaxed_in": "r²SCAN+D3", "starting_structure": "a measured one from the Crystallography Open Database"}, "notes_on_the_results": {"notes": ["Optical vibrations at Γ in cm⁻¹, each with the element that has the largest share of its kinetic energy: 41 (100% F), 115 (76% Mn), 149 (×2, 75% F), 218 (100% F), 237 (×2, 100% F), 259 (×2, 97% Mn), 284 (59% F), 326 (76% F), 335 (100% F), 372 (×2, 82% F), 483 (100% F). In a polar crystal these are the transverse frequencies.", "Each element's frequency in cm⁻¹, if one of its atoms moved in every primitive cell, all in step, with the other atoms held, as a root mean square over sites and directions: Mn 209 and F 274. That leaves out the forces between an atom and its own copies, the nearest 3.3 Å away, so an atom that moved alone could be far faster. The root mean square of all the frequencies at Γ, with the three acoustic ones as zero, is 254 cm⁻¹."], "on_the_method": {"caveats": ["D3's coefficients change steeply with this crystal's size, which may have given it a false cell, energy, modulus or magnetic order."]}}, "run_times": {"this_calculation": ["Our DFT code, r²SCAN+D3 finite-difference Γ-point phonons with their ground state (6 atoms, 175 k-points, spin-polarised): 42 s on 16 vCPUs (Intel Xeon)."]}}